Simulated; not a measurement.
{"formula": "CdInPS", "space_group": "R3m", "property": "point defect", "of": {"defect": "Mn on In's site"}, "method": {"name": "HSE06 supercell at one k-point, with the atoms held where r²SCAN+rVV10 left them after a search in PBEsol, and corrected for its size", "program": "VASP 6.6.1, with our DFT code for the band gap and the permittivities, and pydefect 0.10.1 for the correction", "known_error": "Twelve levels of V to Ni in five semiconductors, none an oxide or halide, lay 0.2 eV too near the valence band on average and up to 0.75."}, "notes": ["Charges from +4 to −4 were calculated, in a supercell of 48 atoms whose images lie 11.0 Å apart. There, at one mean-value k-point, away from Γ, VASP relaxed 50 defect structures with PBEsol, and then, with r²SCAN+rVV10, the best at each charge that the defect held. A relaxation stops, often at its first step in the second functional, once it is predicted to gain under 4 meV more in the first or 8 meV in the second, and that gain is counted. One that runs out of steps may have up to 50 meV left. The size correction (after Kumagai and Oba) uses a static permittivity of 10.6 to 10.8 by axis.", "Where Mn has a partly filled d or f shell, its levels are less sure, since its structures and spins come from semilocal functionals, and a hybrid too can misplace such a shell.", "Only the nearest neighbours are listed, so longer bonds may be left out.", "The remaining notes are on the crystal's structure and ground state.", "The gap in r²SCAN+rVV10 is typically 20 to 30% too narrow, by our tests."], "structure": {"cell": {"a": 4.148, "c": 20.371}, "sites": [["Cd", "3a", 0, 0, 0], ["In", "3a", 0, 0, 0.4966], ["P", "3a", 0, 0, 0.1242], ["S", "3a", 0, 0, 0.6208]], "relaxed_in": "r²SCAN+rVV10", "starting_structure": "a calculated one, made by putting other elements into a structure from the Materials Project or the Crystallography Open Database and relaxing it with the learned potential PET-OMat"}, "values": {"host_band_gap_eV": 1.58, "stable_charges": [0, -1], "transition_levels": [{"charges": "0/-1", "above_valence_band_eV": 0.45, "below_conduction_band_eV": 1.13}]}, "ground_state": {"method": "r²SCAN+rVV10", "program": "our DFT code", "energy_above_hull_meV_per_atom": 12, "magnetic_order": "none"}, "notes_on_the_results": {"notes": ["VASP then ran HSE06 on six of the defect's structures and on the perfect cell, with the atoms held. Those are the states that were stable in r²SCAN or might become so, with any other spin that lay lowest in PBEsol but that neither of the two could hold, and the hybrid hasn't tested any other charge. The valence-band top is the perfect cell's highest level, moved by r²SCAN's step from its k-point to the true top, and the gap of 1.6 eV is HSE06's by our DFT code.", "As the Fermi level rises through the gap, the defect's charge goes from 0 to −1. (0/−1) lies 0.45 eV above the valence-band top and 1.13 eV below the conduction-band bottom. No positive state was found to be stable in the gap (though the crossing (+1/0) lies only 0.11 eV inside the valence band).", "Counting from the valence-band top, the study from r²SCAN+rVV10's energies, in the same gap, has (0/−1) at 0.70 eV.", "At a charge of 0, with four unpaired electrons and 90% of the atoms' spin on one Mn, it has 1 S at 2.33 Å and 3 P at 2.37 Å, where In had 3 P at 2.52 Å and 1 S at 2.53 Å. At a charge of −1, with five unpaired electrons and 95% of the atoms' spin on one Mn, it has 1 S at 2.38 Å and 3 P at 2.42 Å, where In had 3 P at 2.52 Å and 1 S at 2.53 Å.", "In HSE06 some of the charge is in a band at a charge of +4 and −2, so those are left out."]}, "run_times": {"this_property": ["Our DFT code, r²SCAN single point, 2 runs (4 atoms): 5 s (108 k-points) and 9 s (392 k-points) on 4 vCPUs (AMD EPYC).", "Our DFT code, r²SCAN single point with band energies, 2 runs (4 atoms, 108 k-points): 5 s (bands at 3 k-points) and 8 s (bands at 68 k-points) on 4 vCPUs (AMD EPYC).", "Our DFT code, HSE06 single point (4 atoms, 196 k-points): 12 s on 16 vCPUs (AMD EPYC).", "Our DFT code, r²SCAN single point with band energies (4 atoms, 196 k-points, bands at 4 k-points): 5 s on 4 vCPUs (AMD EPYC 9R45).", "Our DFT code, r²SCAN DFPT Γ-point phonons, permittivity and Born charges with their ground state (4 atoms, 256 k-points, 864-point k-mesh for the density and further k-points of its own for the field's response): 62 s on 4 vCPUs (Intel Xeon 6975P-C).", "pydefect, finite-size charge corrections, 59 runs: 2 to 3 s each on 4 vCPUs (AMD EPYC), summing to 2.6 min.", "Its runs, timed or not, include those on the perfect crystal, and the semilocal search for the defect's structures."]}}